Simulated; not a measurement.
{"formula": "YPd3Ge2", "space_group": "C2/m", "property": "plasma frequency and Fermi velocity", "method": {"name": "r²SCAN", "program": "The DFT code and BoltzTraP2 26.3.1", "known_error": "In our tests on 28 metals, its plasma frequencies missed the measured ones by 13% in the median and were mostly too high, most of all in the magnets Fe and FeSn, at 1.7 and 2.6 times the measured."}, "notes": ["BoltzTraP2 interpolated the bands from 4129 irreducible k-points. The sums over the Fermi surface are at 300 K, without spin–orbit coupling. The plasma frequency is Drude's, unscreened. All electrons are taken to have one mean free path λ, which isn't calculated. Correlations that make electrons heavier are left out."], "structure": {"cell": {"a": 16.598, "b": 4.017, "c": 9.955, "beta": 108.13}, "sites": [["Y", "2a", 0, 0, 0], ["Y", "4i", 0.1539, 0, 0.6958], ["Pd", "2d", 0, 0.5, 0.5], ["Pd", "4i", 0.0405, 0, 0.3297], ["Pd", "4i", 0.2185, 0, 0.3912], ["Pd", "4i", 0.3194, 0, 0.0369], ["Pd", "4i", 0.3803, 0, 0.8042], ["Ge", "4i", 0.1982, 0, 0.1319], ["Ge", "4i", 0.3627, 0, 0.5461], ["Ge", "4i", 0.4603, 0, 0.2174]], "relaxed_in": "r²SCAN", "starting_structure": "a calculated one from the Alexandria database"}, "values": {"plasma_frequency_eV": 2.95, "rms_fermi_velocity_1e5_m_per_s": 3.6, "resistivity_times_mean_free_path_1e-16_ohm_m2": 22.7, "lowest_plasma_frequency_eV": 2.58, "highest_plasma_frequency_eV": 3.33, "resistivity_times_mean_free_path_along_best_axis_1e-16_ohm_m2": 18.7, "resistivity_times_mean_free_path_along_worst_axis_1e-16_ohm_m2": 27.0}, "ground_state": {"method": "r²SCAN", "program": "dft", "energy_above_hull_meV_per_atom": 0, "magnetic_order": "none"}, "notes_on_the_results": {"notes": ["The plasma frequency is 3.33 eV along b, 2.88 at 15° from the normal to the bc plane and 2.58 at 15° from c, with a root mean square of 2.95. On their own k-mesh, these sums have 0.45 states per eV and atom at the Fermi level.", "The resistivity times λ is 18.7 × 10⁻¹⁶ Ω m² along b, 24.0 at 6° from the normal to the bc plane and 27.0 at 6° from c, with a harmonic mean of 22.7."]}, "run_times": {"this_property": ["r²SCAN single point with band energies, 15 runs (18 atoms, 144 k-points): from 21 s (bands at 86 k-points) to 2.0 min (bands at 688 k-points) on 16 vCPUs, summing to 14 min.", "BoltzTraP2, band interpolation and Boltzmann transport, 4 runs (18 atoms, 8 bands): from 3 s (86 irreducible k-points) to 8 s (1,357 irreducible k-points) on 4 vCPUs (Intel Xeon), summing to 18 s.", "BoltzTraP2, band interpolation and Boltzmann transport (18 atoms, 8 bands, 4,129 irreducible k-points): 38 s on 32 vCPUs (AMD EPYC).", "Together these used 4.1 vCPU-hours."]}}